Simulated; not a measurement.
{"formula": "CuZr2S4", "space_group": "Fd-3m", "property": "surface energy and work function", "of": {"face": "(1 1 1)", "termination": "half a plane of Zr, with Cu at 0.75 Å beneath it as cut"}, "method": {"name": "r²SCAN on a slab", "program": "dft", "known_error": "In our r²SCAN tests, work functions were 0.2 eV too low on average and up to 0.7 (37 faces of 16 crystals), and five elements' mean surface energies within 21% of measurement; compounds' are untested."}, "notes": ["The surface stress is rough: in our test on one face of a metal, it went from 0.8 to 1.9 N/m with the mesh and the thickness.", "The cut leaves half of one plane on each side, and a face that ends in a whole plane can have very different values.", "The cut breaks 6.4 Zr–S (2.59 Å) and 4.3 Cu–S (2.28 Å) bonds per nm², for the two new faces together.", "The slab is bare and stoichiometric. A learned potential (PET-OMat) chose its cut and starting positions, from which r²SCAN relaxed it. A reconstruction may have been missed, and no other thickness was tried."], "caution": "Some of these results are doubtful; see the notes after them.", "values": {"surface_energy_J_per_m2": 0.77, "work_function_eV": 3.85, "tensile_surface_stress_averaged_over_directions_N_per_m": -0.6, "outer_atoms_move_out_from_slab_middle_A": {"Zr": -0.55}}, "structure": {"origin_choice": 2, "cell": {"a": 10.405}, "sites": [["Cu", "8a", 0.125, 0.125, 0.125], ["Zr", "16d", 0.5, 0.5, 0.5], ["S", "32e", 0.2514, 0.2514, 0.2514]], "relaxed_in": "r²SCAN", "starting_structure": "a calculated one from the Materials Project", "slab": {"atoms": 56, "thickness_A": 12.0, "surface_cell": {"a": 7.36, "b": 12.74, "gamma": 90.0}}}, "ground_state": {"method": "r²SCAN", "program": "dft", "energy_above_hull_meV_per_atom": 0, "magnetic_order": "none"}, "notes_on_the_results": {"notes": ["Relaxing moves Cu atoms by up to 1.0 Å, so the values are of a face that has rearranged, and may no longer end as it was cut.", "Another cut of this face gives 0.84 J/m², as the mean of its two sides."]}, "run_times": {"this_property": ["The learned potential PET-OMat, first guess at the structure, which DFT may not use (14 atoms): 11 s on 4 vCPUs (AMD EPYC).", "The learned potential PET-OMat, screening and relaxations of candidate slabs, 3 runs (at most 112 atoms): from 86 s (1 face) to 6.1 min (8 faces) on 16 vCPUs (AMD EPYC), summing to 9.5 min.", "r²SCAN relaxation in a fixed cell, 7 runs (cell with vacuum): from 25 s (28 atoms, 25 k-points, 5 steps) to 92 s (42 atoms, 20 k-points, 7 steps) on 16 vCPUs (AMD EPYC), summing to 7.3 min.", "r²SCAN single point, 10 runs: from 26 s (28 atoms, 64 k-points, cell with vacuum) to 2.4 min (28 atoms, 440 k-points) on 16 vCPUs (AMD EPYC), summing to 11 min.", "r²SCAN single point, 2 runs (14 atoms): 73 s (704 k-points) and 86 s (832 k-points) on 4 vCPUs (AMD EPYC).", "Together these used 7.6 vCPU-hours.", "These runs were for 7 cuts of its faces together."]}}